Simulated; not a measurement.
{"formula": "K2Tl2CdCl6", "space_group": "C2/m", "property": "electric field gradients and quadrupole couplings", "method": {"name": "r²SCAN+rVV10", "program": "dft", "known_error": "In our tests on 74 crystals, 83 quadrupole couplings of various elements lay typically 10% from the measured ones, and within 25% four times in five, though small ones can be far off."}, "notes": ["The gradients are for atoms at rest. Vzz is the tensor's principal value of largest size. A coupling is the size of eQVzz/h, for the isotope's tabulated quadrupole moment Q (Stone, IAEA, INDC(NDS)-0833, 2021). A site's number counts its element's sites in the structure's order.", "Spin–orbit coupling is left out, which can move the gradients at and beside Tl. In our tests it moved some heavy elements' by next to nothing, and Bi's in Bi₂Se₃ by over half.", "We haven't compared a gradient at Tl with measurement, so the known error doesn't cover it.", "The remaining notes are on the crystal's structure and ground state.", "Without spin–orbit coupling, the gap in r²SCAN+rVV10 of a halide of Tl or Pb is typically about 10% too narrow.", "With spin–orbit coupling a gap in r²SCAN+rVV10 is usually too narrow, so it needn't be nearer the real one than the gap without."], "caution": "Some of these results are doubtful; see the notes after them.", "values": {"sites": {"K": {"Vzz_1e21_V_per_m2": 1.02, "asymmetry": 0.95, "isotope": "39K", "quadrupole_coupling_size_MHz": 1.49, "highest_NQR_line_MHz": 0.849}, "Tl": {"Vzz_1e21_V_per_m2": -4.34, "asymmetry": 0.91}, "Cd": {"Vzz_1e21_V_per_m2": 1.48, "asymmetry": 0.36}, "Cl1": {"Vzz_1e21_V_per_m2": 3.71, "asymmetry": 0.11, "Vzz_axis": "towards a neighbouring Cd", "isotope": "35Cl", "quadrupole_coupling_size_MHz": 7.32, "highest_NQR_line_MHz": 3.67}, "Cl2": {"Vzz_1e21_V_per_m2": 6.91, "asymmetry": 0.49, "Vzz_axis": "towards a neighbouring Cd", "isotope": "35Cl", "quadrupole_coupling_size_MHz": 13.6, "highest_NQR_line_MHz": 7.09}}}, "structure": {"cell": {"a": 7.691, "b": 12.502, "c": 7.48, "beta": 108.8}, "sites": [["K", "4g", 0, 0.3416, 0], ["Tl", "4h", 0, 0.1827, 0.5], ["Cd", "2a", 0, 0, 0], ["Cl", "4i", 0.2024, 0, 0.7682], ["Cl", "8j", 0.2159, 0.1482, 0.2119]], "relaxed_in": "r²SCAN+rVV10", "starting_structure": "a calculated one from the Alexandria database"}, "ground_state": {"method": "r²SCAN+rVV10", "program": "dft", "energy_above_hull_meV_per_atom": 49, "magnetic_order": "none"}, "notes_on_the_results": {"notes": ["By Löwdin's projections, Cl1's p orbital along the axis of Vzz holds 1.87 electrons, and the two across it 1.88 each on average; Cl2's p orbital along the axis of Vzz holds 1.82 electrons, and the two across it 1.91 each on average. These counts move charge from anions to cations, so they compare only between sites with like neighbours, and to about 0.03 electron. In our tests an imbalance of under 0.2 electron followed the gradient poorly.", "Where the asymmetry is near 1, Vzz's sign and axis say little."]}, "run_times": {"this_property": ["r²SCAN+rVV10 single point with electric field gradients (11 atoms, 5×5×5 k-mesh): 13 s on 16 vCPUs (Intel Xeon).", "r²SCAN+rVV10 single point (11 atoms, 5×5×5 k-mesh): 6 s on 16 vCPUs (AMD EPYC).", "Together these used 5.1 vCPU-minutes."]}}